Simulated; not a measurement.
{"formula": "La2NiCu3Ge4", "space_group": "P-4m2", "property": "Bader charges", "method": {"name": "r²SCAN, with Bader's analysis of the density", "program": "our DFT code", "known_error": "In our tests on over 100 crystals, our DFT code's and VASP's mean charges of an element differed by 0.01 e in the median, and by about 0.3 e at most, in perchlorates, where our DFT code's match a calculation with all the electrons."}, "notes": ["Sites are numbered by element in the order of the structure's list, and are given only where an element's atoms differ by 0.05 e or more.", "A Bader charge is not an oxidation state: in a salt it's usually smaller, and in an alloy it also counts how the atoms share the space.", "Our own script averages the atoms' charges, and gives any maximum of the density on a bond between two like atoms of a non-metal or metalloid to those atoms.", "Electrons between the atoms, as in an electride, count as an atom's unless the density has a maximum there."], "structure": {"cell": {"a": 4.25, "c": 9.896}, "sites": [["La", "2g", 0, 0.5, 0.2441], ["Ni", "1a", 0, 0, 0], ["Cu", "1b", 0.5, 0.5, 0], ["Cu", "2g", 0, 0.5, 0.6291], ["Ge", "1c", 0.5, 0.5, 0.5], ["Ge", "1d", 0, 0, 0.5], ["Ge", "2g", 0, 0.5, 0.8785]], "relaxed_in": "r²SCAN", "starting_structure": "a calculated one from the Alexandria database"}, "values": {"mean_charges_e": {"La": 1.54, "Ni": -0.35, "Cu": -0.29, "Ge": -0.47}, "charges_of_unlike_sites_e": {"Cu1": -0.21, "Cu2": -0.32, "Ge1": -0.38, "Ge2": -0.37, "Ge3": -0.57}, "mean_basin_volumes_Å3": {"La": 21.2, "Ni": 14.8, "Cu": 14.7, "Ge": 19.3}}, "ground_state": {"method": "r²SCAN", "program": "our DFT code", "energy_above_hull_meV_per_atom": 50, "magnetic_order": "none"}, "run_times": {"this_property": ["Our DFT code, r²SCAN single point with Bader charges (10 atoms, 486 k-points): 53 s on 4 vCPUs (AMD EPYC)."]}}